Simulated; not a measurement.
{"formula": "LaCu13", "space_group": "Fm-3c", "property": "optical response and colour of a metal", "method": {"name": "r²SCAN", "program": "dft", "known_error": "In our tests on 21 metals, its reflectance near 633 nm missed the measured one by 4 percentage points in the median, but by 19 to 28 in copper, TiN and AuAl₂, and in an earlier test by 38 in VN."}, "notes": ["The spectrum is that of independent particles, without local fields or spin–orbit coupling. The free electrons' damping isn't calculated, but taken as 0.1 eV. The transitions between bands are smeared by 0.1 eV, and their lifetimes, which would smooth peaks and dips, are left out.", "A reflectance is a flat surface's at normal incidence, and the colour is that of its mirror reflection in daylight. They and ε are means over polarisations. The film is free-standing and has that mean ε, and the sunlight is AM1.5G. The sphere is far smaller than the wavelength, and a value for a range is a mean over photon energy. The dip is the lowest clear local minimum from 390 to 750 nm, and its place is only rough.", "r²SCAN puts the filled d bands of Cu too high, so any transitions from them begin too low, in a true metal by some tenths of an eV. r²SCAN misplaces the f levels of La, so the transitions from or to them are unreliable.", "The lowest plasmon is taken as the first energy at which ε₁ rises through zero with an ε₂ under 2, or under 5 if that zero is sharp. The strongest peak of energy loss can lie far higher."], "values": {"unscreened_plasma_energy_of_free_electrons_eV": 5.01, "lowest_plasmon_eV": 7.25, "interband_onset_eV": null, "reflectance_percent": {"450 nm": 58, "550 nm": 56, "633 nm": 66, "650 nm": 69}, "permittivity_at_633_nm": {"ε1": -9.5, "ε2": 11}, "dip_in_reflectance": {"wavelength_nm": 510, "reflectance_percent": 56}, "interband_ε2": {"0.5 eV": 128, "0.75 eV": 59, "1 eV": 31, "1.25 eV": 22, "1.5 eV": 17, "2 eV": 11, "3 eV": 13, "5 eV": 4.2}, "plasmonic_quality_−ε1/ε2_at_633_nm": 0.88, "colour_CIELAB": {"L*": 81, "a*": 5, "b*": 0, "C*": 5}, "sunlight_absorbed_by_an_opaque_piece_percent": 27, "daylight_through_a_10_nm_film_percent": 32, "absorption_of_a_small_sphere_in_water_um2_per_um3": {"400 to 700 nm": 19, "700 to 1350 nm": 3.1}, "mean_interband_ε2_from_800_to_2500_nm": 43}, "structure": {"cell": {"a": 11.477}, "sites": [["La", "8a", 0.25, 0.25, 0.25], ["Cu", "8b", 0, 0, 0], ["Cu", "96i", 0, 0.1162, 0.1797]], "relaxed_in": "r²SCAN", "starting_structure": "a calculated one from the Materials Project"}, "ground_state": {"method": "r²SCAN", "program": "dft", "energy_above_hull_meV_per_atom": 0, "magnetic_order": "none"}, "notes_on_the_results": {"notes": ["With the transitions between bands, the lowest plasmon lies at 7.25 eV, where the mean ε₁ rises through zero and ε₂, with the free electrons' part, is 1.9.", "Up to 8 eV, the mean ε₂ of the transitions between bands has a local peak of 14 at 2.6 eV. It is already over 1 at 0.3 eV, the lowest energy that is looked at, so no onset is given. A clear window, in which it stays under 1 just above the plasmon, is looked for only where the plasmon lies under 5 eV.", "The absorption of a small sphere of it in water has no strong, clear peak between 0.5 and 5 eV, but rises to 108 μm² per μm³ by 5 eV. The sphere's plasmon needs ε₁ near −3.5 and a small ε₂."]}, "run_times": {"this_property": ["r²SCAN single point with independent-particle optics (28 atoms, 6×6×6 k-mesh, 404 bands, k·p interpolation between the k-points): 3.9 min on 4 vCPUs (AMD EPYC)."]}}